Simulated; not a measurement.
{"material": "amorphous SiO₂/largely crystalline HfO₂ with an oxide layer of 75% Zr and 25% Pm", "family": "dipole layers between amorphous silica and largely crystalline hafnia", "design": {"dopant": "Zr", "codopant": "Pm", "share": 25}, "added_cations_1e14_per_cm2": {"Pm": 1.81, "Zr": 5.44}, "method": "Learned potentials made this structure. NEP89 quenched the two films, and PET-MAD relaxed them, and then, with every mass set to 25 u, melted the middle of the stack at 5000 K, held it at 3200 K for 4.5 ps, cooled it to 1400 K in 9 ps and then to 100 K, and relaxed it. r²SCAN in our DFT code at 500 eV (PAW, Γ point, dipole correction) then relaxed it for up to 12 steps, towards 0.12 eV/Å. Atoms tagged 0 stayed where the potentials put them, and those tagged 2 moved as one body. The undoped stacks' and crystalline oxides' values were calculated beforehand in our DFT code, with the same PAW files. A threshold shift is the vacuum step of a blank, which is the same stack with a layer of HfO₂, less this stack's. The learned potential is poor for open 4f shells, so it melted La in place of Pm, and only the DFT relaxation tells the two apart. There Pm is trivalent, with its 4f electrons held in the core, so their levels are left out of the gap.", "check_against_measurements": "This method missed its check: for six elements, differences between mean shifts were 0.32 V off, where 0.25 was allowed and predicting no change gives 0.44. That supports a large change's direction, and not its size. The other quantities are unchecked. No measured shift was compared for Pm. No measured shift was compared for Zr.", "limits": "There is no silicon channel, gate metal or fixed charge, and the layer was put at the interface by hand. The potentials have no explicit long-range electrostatics. PET-MAD's energies favour large dipoles more than r²SCAN's do, so it probably exaggerates differences between layers. The slab's free faces can set its gap. The melt's height is fixed by an assumed volume for each oxide, which the added thickness mostly repeats.", "note": "This is one small glass. Its step scatters from glass to glass by 0.6 to 1.2 V, depending on the layer, so only the mean of many is a prediction. A state's shares are as our DFT code divides it among the atoms, and another division would give other shares.", "caution": "Some of these results are doubtful; see the notes after them.", "zero_of_the_shifts": "The blank only adds HfO₂ to HfO₂, which should shift nothing, yet its vacuum step lies 0.26 ± 0.05 V from that of the stack with no layer, for an unknown cause. So the zero of these shifts is unsure by about that much, and those from the blank were mostly more negative than the measured ones. This layer's mean shift is negative from the blank and positive from the stack with no layer, so the calculation doesn't show which way it moves a threshold.", "threshold_shift_of_all_cells_V": {"mean": -0.224, "standard_error": 0.069, "cells": 126, "mean_from_the_stack_with_no_layer": 0.037}, "r2SCAN": {"vacuum_step_hafnia_less_silica_eV": -2.303, "slab_gap_eV": 4.052, "highest_filled_state_shares": {"O": 0.93, "Si": 0.0, "Hf": 0.01, "Zr": 0.04, "Pm": 0.01}, "lowest_empty_state_shares": {"O": 0.41, "Si": 0.0, "Hf": 0.42, "Zr": 0.16, "Pm": 0.0}, "threshold_shift_V": 1.305, "largest_force_left_eV_per_angstrom": 0.076, "dopants": {"Pm": {"effective_coordination_number": 4.79, "oxygen_bond_angstrom": 2.377, "share_of_its_oxygens_on_Si": 0.42, "share_of_its_oxygens_on_Hf": 0.42}, "Zr": {"effective_coordination_number": 5.28, "oxygen_bond_angstrom": 2.08, "share_of_its_oxygens_on_Si": 0.27, "share_of_its_oxygens_on_Hf": 0.62}}, "Si_O_Si_bridges": 42, "oxygens_on_one_Si": 12, "O_O_bonds": 0}, "structure_from_the_learned_potentials": {"cell_angstrom": [10.5, 10.5, 30.0], "elements": "O O Si Si Si Si O Si O O O Si O O O O O O O O Si Si Si Si O O O O O O O Si O O O O O O Si O Si O O O Si Si Si Si O O Si Si Si O O O Si O O O O O O Si Si Si O O O O O O Hf O O O Hf O Hf O O Hf Hf O Hf O O O O Hf O Hf Hf O O O O O O O O O O O O O O O O Hf O O Hf Hf O Hf O O O O Hf Hf Hf O Hf Hf Hf Hf O O O O O O Hf O O O O Hf Hf O O Hf O O Zr O O O O Zr O O O Pm Zr Zr O O Pm Zr O O O O Zr", "tags": "01000011111001110101001001000010001001101101101111101111101100010011000011211122222122212221112211222121211111121222211212121221121122211211212111111111111111111111111", "positions_angstrom": [[1.488, 1.186, 7.252], [3.453, 1.429, 10.093], [5.208, 3.607, 6.596], [2.001, 6.512, 8.817], [0.108, 1.765, 7.947], [2.524, 10.424, 7.026], [9.226, 4.485, 9.552], [5.952, 0.031, 14.142], [2.922, 3.119, 11.881], [5.722, 9.553, 12.886], [6.242, 1.533, 13.656], [10.142, 4.735, 8.247], [2.964, 9.984, 8.545], [8.906, 0.362, 10.984], [4.755, 9.637, 10.504], [2.245, 4.699, 17.106], [0.076, 7.246, 5.453], [7.275, 10.007, 14.942], [6.92, 10.474, 6.465], [8.984, 9.523, 17.098], [5.449, 0.636, 6.799], [6.545, 5.991, 6.738], [3.908, 4.44, 11.784], [3.738, 6.014, 6.461], [5.057, 3.62, 8.213], [6.748, 3.77, 10.039], [7.717, 6.801, 5.982], [5.443, 2.107, 6.12], [2.614, 6.814, 5.629], [1.752, 9.341, 6.095], [2.185, 7.102, 10.316], [5.653, 4.68, 9.276], [9.348, 0.839, 7.438], [1.266, 7.563, 7.821], [1.508, 2.014, 16.495], [9.539, 5.99, 7.426], [3.376, 6.123, 8.046], [3.525, 8.27, 12.308], [8.279, 6.98, 12.116], [9.103, 8.836, 6.568], [4.352, 9.605, 12.067], [0.183, 1.814, 9.537], [10.342, 3.314, 7.466], [8.401, 3.39, 11.926], [8.106, 4.365, 10.679], [9.23, 7.217, 6.382], [2.737, 1.55, 11.544], [0.274, 1.99, 17.456], [4.439, 4.971, 10.319], [8.53, 8.172, 11.01], [0.005, 0.6, 10.587], [4.172, 0.146, 9.424], [2.478, 7.109, 11.924], [7.577, 5.806, 11.245], [9.616, 6.216, 12.672], [3.552, 0.481, 12.476], [0.216, 6.556, 13.808], [7.96, 9.428, 8.662], [1.197, 0.958, 11.631], [0.0, 9.627, 9.805], [6.523, 4.466, 6.17], [3.907, 4.44, 6.033], [3.986, 0.092, 6.279], [8.851, 9.434, 10.077], [1.427, 7.761, 6.204], [8.323, 10.082, 7.236], [3.047, 5.667, 12.367], [1.257, 7.443, 12.924], [5.176, 6.732, 6.271], [1.083, 5.178, 8.857], [6.45, 5.825, 8.389], [5.37, 0.556, 8.418], [7.611, 1.927, 20.424], [4.116, 5.79, 18.768], [7.573, 4.313, 22.725], [5.731, 8.246, 20.7], [5.811, 9.724, 19.264], [9.426, 5.753, 20.884], [7.574, 8.094, 24.104], [0.578, 6.848, 22.522], [4.073, 4.319, 22.734], [5.824, 5.43, 23.008], [4.071, 8.097, 24.11], [7.53, 8.58, 19.033], [5.824, 0.186, 23.016], [0.573, 4.318, 22.734], [9.323, 1.548, 24.497], [4.106, 3.268, 18.752], [2.322, 1.553, 24.504], [4.073, 2.849, 24.128], [5.823, 1.55, 24.494], [0.632, 7.205, 20.424], [7.573, 7.193, 20.488], [9.35, 3.056, 20.639], [2.323, 9.246, 24.541], [2.323, 3.998, 24.547], [9.409, 4.987, 17.083], [4.601, 10.384, 15.083], [9.32, 3.994, 24.546], [0.576, 9.572, 22.724], [4.066, 1.6, 22.541], [5.864, 0.516, 20.892], [2.322, 6.803, 24.488], [2.196, 0.472, 20.766], [7.572, 1.596, 22.539], [6.519, 2.118, 16.43], [0.626, 5.884, 18.844], [5.746, 5.722, 20.865], [7.659, 3.358, 18.795], [5.88, 4.529, 19.188], [2.266, 2.986, 20.539], [4.061, 6.848, 22.524], [9.315, 9.632, 19.104], [0.575, 8.095, 24.109], [5.825, 9.241, 24.536], [2.323, 0.191, 23.022], [7.573, 9.568, 22.718], [4.123, 0.591, 18.966], [0.381, 0.757, 18.64], [4.072, 9.573, 22.724], [2.363, 9.743, 19.042], [0.573, 2.848, 24.129], [4.088, 1.922, 20.418], [9.324, 6.798, 24.476], [0.523, 1.866, 20.463], [9.323, 5.429, 23.008], [2.323, 5.436, 23.013], [4.071, 7.108, 20.386], [4.179, 3.926, 15.414], [5.826, 3.995, 24.547], [6.078, 4.833, 17.163], [0.612, 8.657, 18.885], [5.821, 6.801, 24.475], [0.575, 1.6, 22.542], [7.573, 2.846, 24.125], [2.367, 5.718, 20.819], [9.356, 0.479, 20.817], [9.322, 9.239, 24.534], [2.641, 10.009, 17.074], [9.334, 4.637, 19.185], [9.325, 0.185, 23.017], [2.408, 8.264, 20.581], [7.572, 6.842, 22.52], [0.843, 6.034, 16.475], [7.564, 0.603, 18.879], [10.109, 7.312, 15.159], [7.62, 0.453, 16.738], [5.28, 7.203, 15.874], [5.86, 3.008, 20.595], [7.502, 7.458, 13.42], [5.229, 4.164, 12.642], [4.168, 5.532, 16.435], [7.609, 5.821, 19.074], [4.099, 8.515, 18.69], [7.629, 4.334, 14.704], [3.816, 1.933, 16.411], [4.105, 8.818, 16.45], [6.875, 3.332, 13.201], [9.249, 2.012, 16.841], [2.631, 7.146, 16.358], [7.706, 7.673, 15.58], [7.717, 3.749, 16.564], [5.918, 9.746, 17.218], [9.372, 8.237, 20.653], [0.926, 5.331, 14.622], [0.448, 3.203, 18.654], [2.369, 4.489, 19.117]]}, "structure_after_r2SCAN": {"cell_angstrom": [10.5, 10.5, 30.0], "elements": "O O Si Si Si Si O Si O O O Si O O O O O O O O Si Si Si Si O O O O O O O Si O O O O O O Si O Si O O O Si Si Si Si O O Si Si Si O O O Si O O O O O O Si Si Si O O O O O O Hf O O O Hf O Hf O O Hf Hf O Hf O O O O Hf O Hf Hf O O O O O O O O O O O O O O O O Hf O O Hf Hf O Hf O O O O Hf Hf Hf O Hf Hf Hf Hf O O O O O O Hf O O O O Hf Hf O O Hf O O Zr O O O O Zr O O O Pm Zr Zr O O Pm Zr O O O O Zr", "tags": "01000011111001110101001001000010001001101101101111101111101100010011000011211122222122212221112211222121211111121222211212121221121122211211212111111111111111111111111", "positions_angstrom": [[1.488, 1.186, 7.252], [3.465, 1.413, 10.126], [5.208, 3.607, 6.596], [2.001, 6.512, 8.817], [0.108, 1.765, 7.947], [2.524, 10.424, 7.026], [9.238, 4.495, 9.567], [6.168, 0.153, 14.144], [3.046, 3.051, 11.984], [5.846, 9.666, 12.913], [6.392, 1.673, 13.692], [10.142, 4.735, 8.247], [2.964, 9.984, 8.545], [8.95, 0.323, 10.987], [4.812, 9.66, 10.502], [2.651, 4.942, 17.14], [0.076, 7.246, 5.453], [7.534, 10.157, 14.919], [6.92, 10.474, 6.465], [9.37, 9.705, 17.114], [5.449, 0.636, 6.799], [6.545, 5.991, 6.738], [3.954, 4.422, 11.817], [3.738, 6.014, 6.461], [5.057, 3.62, 8.213], [6.769, 3.823, 10.063], [7.717, 6.801, 5.982], [5.443, 2.107, 6.12], [2.614, 6.814, 5.629], [1.752, 9.341, 6.095], [2.238, 7.127, 10.306], [5.653, 4.68, 9.276], [9.348, 0.839, 7.438], [1.266, 7.563, 7.821], [2.007, 2.224, 16.613], [9.539, 5.99, 7.426], [3.376, 6.123, 8.046], [3.797, 8.148, 12.283], [8.463, 7.009, 12.142], [9.103, 8.836, 6.568], [4.474, 9.584, 12.077], [0.185, 1.826, 9.54], [10.342, 3.314, 7.466], [8.417, 3.381, 11.96], [8.139, 4.367, 10.712], [9.23, 7.217, 6.382], [2.78, 1.502, 11.59], [0.718, 2.195, 17.504], [4.444, 4.934, 10.334], [8.672, 8.124, 10.958], [0.039, 0.598, 10.575], [4.172, 0.146, 9.424], [2.607, 7.119, 11.898], [7.696, 5.795, 11.385], [9.819, 6.279, 12.717], [3.56, 0.381, 12.497], [0.429, 6.682, 13.824], [7.96, 9.428, 8.662], [1.221, 0.959, 11.634], [0.044, 9.653, 9.741], [6.523, 4.466, 6.17], [3.907, 4.44, 6.033], [3.986, 0.092, 6.279], [8.906, 9.424, 10.045], [1.427, 7.761, 6.204], [8.323, 10.082, 7.236], [3.015, 5.623, 12.337], [1.434, 7.584, 12.915], [5.176, 6.732, 6.271], [1.083, 5.178, 8.857], [6.45, 5.825, 8.389], [5.37, 0.556, 8.418], [8.049, 2.143, 20.451], [4.545, 6.0, 18.811], [8.018, 4.579, 22.775], [6.154, 8.485, 20.754], [6.245, 9.943, 19.299], [9.876, 5.992, 20.937], [8.019, 8.36, 24.154], [1.023, 7.113, 22.573], [4.518, 4.585, 22.785], [6.269, 5.696, 23.059], [4.516, 8.363, 24.16], [7.954, 8.803, 19.086], [6.269, 0.452, 23.067], [1.018, 4.584, 22.785], [9.768, 1.814, 24.547], [4.535, 3.48, 18.781], [2.767, 1.819, 24.554], [4.518, 3.115, 24.178], [6.268, 1.816, 24.545], [1.057, 7.435, 20.468], [7.999, 7.424, 20.535], [9.789, 3.292, 20.693], [2.768, 9.511, 24.591], [2.768, 4.264, 24.598], [9.84, 5.166, 17.132], [4.886, 10.546, 15.175], [9.765, 4.259, 24.596], [1.021, 9.838, 22.775], [4.511, 1.866, 22.592], [6.31, 0.75, 20.929], [2.767, 7.069, 24.538], [2.645, 0.718, 20.824], [8.017, 1.861, 22.589], [6.933, 2.301, 16.487], [1.046, 6.098, 18.896], [6.186, 5.962, 20.912], [8.092, 3.568, 18.848], [6.32, 4.752, 19.238], [2.698, 3.229, 20.58], [4.506, 7.114, 22.574], [9.737, 9.852, 19.122], [1.02, 8.361, 24.159], [6.27, 9.507, 24.586], [2.768, 0.457, 23.072], [8.018, 9.834, 22.768], [4.557, 0.827, 18.996], [0.806, 0.971, 18.694], [4.516, 9.838, 22.775], [2.792, 9.963, 19.121], [1.018, 3.114, 24.179], [4.522, 2.161, 20.454], [9.769, 7.064, 24.526], [0.954, 2.101, 20.506], [9.768, 5.695, 23.058], [2.768, 5.701, 23.063], [4.503, 7.335, 20.43], [4.647, 4.015, 15.549], [6.271, 4.261, 24.597], [6.526, 5.035, 17.224], [1.046, 8.877, 18.937], [6.266, 7.067, 24.525], [1.02, 1.866, 22.592], [8.018, 3.112, 24.175], [2.805, 5.954, 20.864], [9.786, 0.717, 20.859], [9.767, 9.504, 24.584], [3.058, 10.212, 17.163], [9.764, 4.856, 19.24], [9.77, 0.451, 23.068], [2.84, 8.495, 20.65], [8.017, 7.108, 22.571], [1.211, 6.206, 16.482], [7.994, 0.82, 18.892], [10.335, 7.435, 15.178], [7.999, 0.616, 16.725], [5.709, 7.382, 15.951], [6.293, 3.238, 20.642], [7.73, 7.581, 13.433], [5.289, 4.283, 12.696], [4.609, 5.668, 16.483], [8.05, 6.038, 19.134], [4.522, 8.72, 18.753], [7.915, 4.483, 14.751], [4.261, 2.012, 16.543], [4.449, 8.947, 16.517], [6.962, 3.512, 13.305], [9.7, 2.2, 16.878], [3.029, 7.347, 16.365], [8.017, 7.925, 15.528], [8.15, 3.929, 16.594], [6.323, 9.957, 17.259], [9.798, 8.478, 20.689], [1.223, 5.506, 14.646], [0.875, 3.414, 18.699], [2.795, 4.719, 19.15]]}, "notes_on_the_results": {"known_limit": "Where our DFT code holds a lanthanide's 4f shell in the core, it uses pslibrary's PAW files with an added f projector. That projector was set by agreement with VASP, so a repeat in VASP isn't wholly independent. "}, "run_times": ["melt and quench of 2 cells with the learned potential PET-MAD, 64 runs (167 atoms): 2,367 to 5,759 s each on 4 vCPUs (AMD EPYC, Intel Xeon).", "r²SCAN relaxation in our DFT code, 127 runs (167 atoms): 127 to 958 s each on 16 vCPUs (AMD EPYC, Intel Xeon).", "HSE06 single point in our DFT code, 4 runs (167 atoms): 510 to 1,216 s each on 16 vCPUs (AMD EPYC, Intel Xeon)."]}